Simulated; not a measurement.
{"material": "amorphous Ta₀.₉Pr₀.₁O₂.₄ on GaN", "family": "amorphous insulators on GaN and silicon carbide", "design": {"channel": "GaN", "host": "Ta", "guest": "Pr", "share": 0.1, "nitrogen": 0}, "what": "one periodic stack of amorphous Ta₀.₉Pr₀.₁O₂.₄ and GaN(0001), with two interfaces", "formula": "Ga120Pr3Ta27H18N120O81", "method": "Quenched from the melt with the learned potential PET-MAD, and partly relaxed in r²SCAN (our DFT code) with the channel's inner planes held. The barriers use this stack's line-up, HSE06 edges for the channel, and dielectric-dependent PBE0 edges for the vibrating glass. The channel is two mirrored halves, whose backs are capped with hydrogen and face each other across a gap.", "check_against_measurements": {"summary": "Barriers for holes were compared with 18 photoemission values from three groups, mostly of simple oxides on GaN. A change of insulator within one group's values was 0.63 eV off, against 1.03 eV for predicting no change, but among the metal oxides alone it was hardly better than predicting no change. Barriers for electrons failed the same check (1.6 eV off, no better than no change), and oxynitrides, the interface's own dipole and the other properties are unchecked.", "properties": {"barrier for holes": {"bar": "missed, with an error in a change of 0.63 eV, where 0.5 was allowed and predicting no change gives 1.03", "least_change_taken_as_resolved": "0.65 eV"}}, "failed": {"barrier for electrons": "an error in a change of 1.63 eV, against a bar of 0.50 and 1.60 for predicting no change"}}, "known_limit": "Against 12 measured cases on GaN and SiC, ten of this method's conduction edges were within about 0.8 eV, as often high as low. MgO's was about 3 eV too low, and that of an oxide of Al and Ti 1.5 eV too high. So a change in the barrier for electrons between insulators was no better than predicting none. Where our DFT code holds a lanthanide's 4f shell in the core, it uses pslibrary's PAW files with an added f projector. That projector was set by agreement with VASP, so a repeat in VASP isn't wholly independent.", "caveats": ["The learned potential treated Pr as La. DFT has Pr with its 4f shell in the core, so the edges leave out any 4f levels.", "By our own rule, a cell is partly crystallised if its cations' strongest Bragg peak is over half a perfect crystal's. Glassy ones have 0.15 to 0.4 of it, and some lie between.", "The hybrid's gaps of these glasses can miss those of real films by about 2 eV either way. Silica's is 9.9 eV against a measured 8.9 (Afanas'ev and Stesmans, 2000), and MgO's barriers on GaN are 2.3 eV for holes and 0.1 for electrons, against a measured 1.2 and 2.8 (Supardan and colleagues, 2019)."], "against_photoemission": "This very pair wasn't compared. In the check's Ta₂O₅ on GaN, the insulator's conduction edge over the channel's valence edge is 0.78 eV above one group's measured value, and the barrier for holes is 0.44 eV above one group's measured value. This design may miss by another amount.", "quench_ps": 13.8, "partly_crystallised": false, "strongest_bragg_peak_of_the_cations": 0.225, "barriers_ev": {"electrons": 1.272, "holes": 1.153}, "r2scan_gap_at_one_k_point_ev": 2.408, "largest_force_left_ev_angstrom": 0.075, "structure_from_learned_potential": {"lattice_angstrom": [[9.567, 5.524, 0.0], [-9.567, 5.524, 0.0], [0.0, 0.0, 47.311]], "sites_fractional": [["Ga", 0.9985, 0.5023, 0.5912], ["Ga", 0.1578, 0.8345, 0.5962], ["Ga", 0.9944, 0.0042, 0.5949], ["Ga", 0.1637, 0.3366, 0.5935], ["Ga", 0.3314, 0.6711, 0.59], ["Ga", 0.3318, 0.1692, 0.5939], ["Ga", 0.497, 0.5018, 0.5923], ["Ga", 0.6614, 0.8371, 0.5931], ["Ga", 0.4978, 0.0047, 0.5926], ["Ga", 0.6671, 0.3371, 0.5909], ["Ga", 0.8313, 0.6734, 0.593], ["Ga", 0.8285, 0.1674, 0.5922], ["N", 0.1636, 0.6727, 0.5797], ["N", 0.3267, 0.999, 0.5809], ["N", 0.1649, 0.1696, 0.5811], ["N", 0.3293, 0.5008, 0.5786], ["N", 0.4967, 0.8387, 0.5786], ["N", 0.4978, 0.3355, 0.5793], ["N", 0.6623, 0.67, 0.5799], ["N", 0.8296, 0.0008, 0.5793], ["N", 0.6644, 0.1691, 0.5784], ["N", 0.8327, 0.5061, 0.5794], ["N", 0.9982, 0.8405, 0.58], ["N", 0.9976, 0.334, 0.5793], ["Ga", 0.1662, 0.6685, 0.5382], ["Ga", 0.3318, 0.9991, 0.539], ["Ga", 0.1663, 0.1667, 0.539], ["Ga", 0.3326, 0.4993, 0.5378], ["Ga", 0.5004, 0.8346, 0.5377], ["Ga", 0.4991, 0.3333, 0.5381], ["Ga", 0.6662, 0.6673, 0.5384], ["Ga", 0.8333, 0.9998, 0.5383], ["Ga", 0.6665, 0.1665, 0.5377], ["Ga", 0.8332, 0.5012, 0.538], ["Ga", 0.0006, 0.835, 0.5388], ["Ga", 1.0, 0.333, 0.538], ["N", 0.0, 0.5, 0.5246], ["N", 0.1667, 0.8333, 0.5246], ["N", 0.0, 0.0, 0.5246], ["N", 0.1667, 0.3333, 0.5246], ["N", 0.3333, 0.6667, 0.5246], ["N", 0.3333, 0.1667, 0.5246], ["N", 0.5, 0.5, 0.5246], ["N", 0.6667, 0.8333, 0.5246], ["N", 0.5, 0.0, 0.5246], ["N", 0.6667, 0.3333, 0.5246], ["N", 0.8333, 0.6667, 0.5246], ["N", 0.8333, 0.1667, 0.5246], ["Ga", 0.0, 0.5, 0.4833], ["Ga", 0.1667, 0.8333, 0.4833], ["Ga", 0.0, 0.0, 0.4833], ["Ga", 0.1667, 0.3333, 0.4833], ["Ga", 0.3333, 0.6667, 0.4833], ["Ga", 0.3333, 0.1667, 0.4833], ["Ga", 0.5, 0.5, 0.4833], ["Ga", 0.6667, 0.8333, 0.4833], ["Ga", 0.5, 0.0, 0.4833], ["Ga", 0.6667, 0.3333, 0.4833], ["Ga", 0.8333, 0.6667, 0.4833], ["Ga", 0.8333, 0.1667, 0.4833], ["N", 0.1667, 0.6667, 0.4697], ["N", 0.3333, 1.0, 0.4697], ["N", 0.1667, 0.1667, 0.4697], ["N", 0.3333, 0.5, 0.4697], ["N", 0.5, 0.8333, 0.4697], ["N", 0.5, 0.3333, 0.4697], ["N", 0.6667, 0.6667, 0.4697], ["N", 0.8333, 1.0, 0.4697], ["N", 0.6667, 0.1667, 0.4697], ["N", 0.8333, 0.5, 0.4697], ["N", 0.0, 0.8333, 0.4697], ["N", 1.0, 0.3333, 0.4697], ["Ga", 0.1667, 0.6667, 0.4284], ["Ga", 0.3333, 1.0, 0.4284], ["Ga", 0.1667, 0.1667, 0.4284], ["Ga", 0.3333, 0.5, 0.4284], ["Ga", 0.5, 0.8333, 0.4284], ["Ga", 0.5, 0.3333, 0.4284], ["Ga", 0.6667, 0.6667, 0.4284], ["Ga", 0.8333, 1.0, 0.4284], ["Ga", 0.6667, 0.1667, 0.4284], ["Ga", 0.8333, 0.5, 0.4284], ["Ga", 0.0, 0.8333, 0.4284], ["Ga", 1.0, 0.3333, 0.4284], ["N", 0.0, 0.5, 0.4148], ["N", 0.1667, 0.8333, 0.4148], ["N", 0.0, 0.0, 0.4148], ["N", 0.1667, 0.3333, 0.4148], ["N", 0.3333, 0.6667, 0.4148], ["N", 0.3333, 0.1667, 0.4148], ["N", 0.5, 0.5, 0.4148], ["N", 0.6667, 0.8333, 0.4148], ["N", 0.5, 0.0, 0.4148], ["N", 0.6667, 0.3333, 0.4148], ["N", 0.8333, 0.6667, 0.4148], ["N", 0.8333, 0.1667, 0.4148], ["Ga", 0.0, 0.5, 0.3735], ["Ga", 0.1667, 0.8333, 0.3735], ["Ga", 0.0, 0.0, 0.3735], ["Ga", 0.1667, 0.3333, 0.3735], ["Ga", 0.3333, 0.6667, 0.3735], ["Ga", 0.3333, 0.1667, 0.3735], ["Ga", 0.5, 0.5, 0.3735], ["Ga", 0.6667, 0.8333, 0.3735], ["Ga", 0.5, 0.0, 0.3735], ["Ga", 0.6667, 0.3333, 0.3735], ["Ga", 0.8333, 0.6667, 0.3735], ["Ga", 0.8333, 0.1667, 0.3735], ["N", 0.1667, 0.6667, 0.3599], ["N", 0.3333, 1.0, 0.3599], ["N", 0.1667, 0.1667, 0.3599], ["N", 0.3333, 0.5, 0.3599], ["N", 0.5, 0.8333, 0.3599], ["N", 0.5, 0.3333, 0.3599], ["N", 0.6667, 0.6667, 0.3599], ["N", 0.8333, 1.0, 0.3599], ["N", 0.6667, 0.1667, 0.3599], ["N", 0.8333, 0.5, 0.3599], ["N", 0.0, 0.8333, 0.3599], ["N", 1.0, 0.3333, 0.3599], ["H", 0.3333, 1.0, 0.3384], ["H", 0.1667, 0.1667, 0.3384], ["H", 0.3333, 0.5, 0.3384], ["H", 0.5, 0.8333, 0.3384], ["H", 0.6667, 0.6667, 0.3384], ["H", 0.6667, 0.1667, 0.3384], ["H", 0.8333, 0.5, 0.3384], ["H", 0.0, 0.8333, 0.3384], ["H", 1.0, 0.3333, 0.3384], ["Ga", 0.9972, 0.4972, 0.0012], ["Ga", 0.1698, 0.8328, 0.9994], ["Ga", 0.0011, 0.995, 0.9981], ["Ga", 0.1692, 0.3353, 0.0002], ["Ga", 0.3387, 0.6678, 0.9999], ["Ga", 0.3367, 0.1634, 0.0002], ["Ga", 0.4995, 0.4948, 0.0002], ["Ga", 0.671, 0.8313, 0.0004], ["Ga", 0.5075, 0.9997, 0.0003], ["Ga", 0.6673, 0.332, 0.9997], ["Ga", 0.8306, 0.6636, 0.0006], ["Ga", 0.8392, 0.1677, 0.0012], ["N", 0.1687, 0.665, 0.0124], ["N", 0.3385, 0.9977, 0.0133], ["N", 0.1675, 0.1647, 0.0116], ["N", 0.3356, 0.5006, 0.0134], ["N", 0.5045, 0.8324, 0.0138], ["N", 0.4998, 0.3295, 0.0144], ["N", 0.6634, 0.6629, 0.014], ["N", 0.8383, 0.999, 0.0136], ["N", 0.6715, 0.168, 0.0136], ["N", 0.8317, 0.4989, 0.0138], ["N", 0.0018, 0.8301, 0.0131], ["N", 0.0028, 0.3333, 0.0145], ["Ga", 0.1672, 0.6668, 0.0544], ["Ga", 0.3343, 0.9998, 0.0547], ["Ga", 0.1664, 0.1661, 0.0541], ["Ga", 0.334, 0.5004, 0.0547], ["Ga", 0.5009, 0.8333, 0.0549], ["Ga", 0.5001, 0.3329, 0.055], ["Ga", 0.6659, 0.6661, 0.055], ["Ga", 0.8343, 0.9997, 0.0548], ["Ga", 0.6673, 0.1672, 0.0548], ["Ga", 0.8326, 0.4997, 0.0549], ["Ga", 0.0004, 0.8332, 0.0544], ["Ga", 0.0003, 0.3331, 0.0553], ["N", 0.0, 0.5, 0.0684], ["N", 0.1667, 0.8333, 0.0684], ["N", 0.0, 0.0, 0.0684], ["N", 0.1667, 0.3333, 0.0684], ["N", 0.3333, 0.6667, 0.0684], ["N", 0.3333, 0.1667, 0.0684], ["N", 0.5, 0.5, 0.0684], ["N", 0.6667, 0.8333, 0.0684], ["N", 0.5, 0.0, 0.0684], ["N", 0.6667, 0.3333, 0.0684], ["N", 0.8333, 0.6667, 0.0684], ["N", 0.8333, 0.1667, 0.0684], ["Ga", 0.0, 0.5, 0.1098], ["Ga", 0.1667, 0.8333, 0.1098], ["Ga", 0.0, 0.0, 0.1098], ["Ga", 0.1667, 0.3333, 0.1098], ["Ga", 0.3333, 0.6667, 0.1098], ["Ga", 0.3333, 0.1667, 0.1098], ["Ga", 0.5, 0.5, 0.1098], ["Ga", 0.6667, 0.8333, 0.1098], ["Ga", 0.5, 0.0, 0.1098], ["Ga", 0.6667, 0.3333, 0.1098], ["Ga", 0.8333, 0.6667, 0.1098], ["Ga", 0.8333, 0.1667, 0.1098], ["N", 0.1667, 0.6667, 0.1233], ["N", 0.3333, 1.0, 0.1233], ["N", 0.1667, 0.1667, 0.1233], ["N", 0.3333, 0.5, 0.1233], ["N", 0.5, 0.8333, 0.1233], ["N", 0.5, 0.3333, 0.1233], ["N", 0.6667, 0.6667, 0.1233], ["N", 0.8333, 1.0, 0.1233], ["N", 0.6667, 0.1667, 0.1233], ["N", 0.8333, 0.5, 0.1233], ["N", 0.0, 0.8333, 0.1233], ["N", 1.0, 0.3333, 0.1233], ["Ga", 0.1667, 0.6667, 0.1647], ["Ga", 0.3333, 1.0, 0.1647], ["Ga", 0.1667, 0.1667, 0.1647], ["Ga", 0.3333, 0.5, 0.1647], ["Ga", 0.5, 0.8333, 0.1647], ["Ga", 0.5, 0.3333, 0.1647], ["Ga", 0.6667, 0.6667, 0.1647], ["Ga", 0.8333, 1.0, 0.1647], ["Ga", 0.6667, 0.1667, 0.1647], ["Ga", 0.8333, 0.5, 0.1647], ["Ga", 0.0, 0.8333, 0.1647], ["Ga", 1.0, 0.3333, 0.1647], ["N", 0.0, 0.5, 0.1782], ["N", 0.1667, 0.8333, 0.1782], ["N", 0.0, 0.0, 0.1782], ["N", 0.1667, 0.3333, 0.1782], ["N", 0.3333, 0.6667, 0.1782], ["N", 0.3333, 0.1667, 0.1782], ["N", 0.5, 0.5, 0.1782], ["N", 0.6667, 0.8333, 0.1782], ["N", 0.5, 0.0, 0.1782], ["N", 0.6667, 0.3333, 0.1782], ["N", 0.8333, 0.6667, 0.1782], ["N", 0.8333, 0.1667, 0.1782], ["Ga", 0.0, 0.5, 0.2196], ["Ga", 0.1667, 0.8333, 0.2196], ["Ga", 0.0, 0.0, 0.2196], ["Ga", 0.1667, 0.3333, 0.2196], ["Ga", 0.3333, 0.6667, 0.2196], ["Ga", 0.3333, 0.1667, 0.2196], ["Ga", 0.5, 0.5, 0.2196], ["Ga", 0.6667, 0.8333, 0.2196], ["Ga", 0.5, 0.0, 0.2196], ["Ga", 0.6667, 0.3333, 0.2196], ["Ga", 0.8333, 0.6667, 0.2196], ["Ga", 0.8333, 0.1667, 0.2196], ["N", 0.1667, 0.6667, 0.2331], ["N", 0.3333, 1.0, 0.2331], ["N", 0.1667, 0.1667, 0.2331], ["N", 0.3333, 0.5, 0.2331], ["N", 0.5, 0.8333, 0.2331], ["N", 0.5, 0.3333, 0.2331], ["N", 0.6667, 0.6667, 0.2331], ["N", 0.8333, 1.0, 0.2331], ["N", 0.6667, 0.1667, 0.2331], ["N", 0.8333, 0.5, 0.2331], ["N", 0.0, 0.8333, 0.2331], ["N", 1.0, 0.3333, 0.2331], ["H", 0.3333, 1.0, 0.2547], ["H", 0.1667, 0.1667, 0.2547], ["H", 0.3333, 0.5, 0.2547], ["H", 0.5, 0.8333, 0.2547], ["H", 0.6667, 0.6667, 0.2547], ["H", 0.6667, 0.1667, 0.2547], ["H", 0.8333, 0.5, 0.2547], ["H", 0.0, 0.8333, 0.2547], ["H", 1.0, 0.3333, 0.2547], ["O", 0.8635, 0.4301, 0.9012], ["Ta", 0.7593, 0.5677, 0.8206], ["O", 0.6638, 0.326, 0.6299], ["O", 0.7075, 0.7093, 0.9023], ["O", 0.6935, 0.5405, 0.8594], ["O", 0.1305, 0.5737, 0.7423], ["O", 0.9651, 0.4677, 0.9629], ["O", 0.5136, 0.0355, 0.6319], ["O", 0.8482, 0.1605, 0.9618], ["O", 0.8992, 0.7515, 0.8127], ["O", 0.5684, 0.7039, 0.8605], ["Ta", 0.1213, 0.7093, 0.8388], ["O", 0.825, 0.9641, 0.9143], ["Ta", 0.7098, 0.0103, 0.7511], ["O", 0.1925, 0.8598, 0.9608], ["O", 0.0983, 0.1858, 0.6839], ["Ta", 0.2905, 0.1873, 0.8773], ["O", 0.3699, 0.6945, 0.9609], ["O", 0.0382, 0.3152, 0.7799], ["O", 0.7763, 0.6928, 0.6834], ["O", 0.3489, 0.1513, 0.9606], ["O", 0.9729, 0.619, 0.6803], ["Ta", 0.8261, 0.5709, 0.8925], ["O", 0.8033, 0.4371, 0.8077], ["O", 0.0467, 0.9227, 0.6866], ["O", 0.4077, 0.5738, 0.9065], ["O", 0.3587, 0.1742, 0.6329], ["Ta", 0.0272, 0.4914, 0.6676], ["O", 0.5653, 0.3672, 0.679], ["O", 0.6985, 0.1259, 0.9096], ["Pr", 0.373, 0.7021, 0.7213], ["O", 0.549, 0.9957, 0.962], ["O", 0.4776, 0.8313, 0.6799], ["O", 0.9709, 0.3614, 0.8505], ["O", 0.7968, 0.67, 0.9627], ["O", 0.9, 0.0816, 0.7474], ["O", 0.3358, 0.1199, 0.6978], ["O", 0.351, 0.8772, 0.9129], ["O", 0.6393, 0.3247, 0.9614], ["O", 0.9344, 0.3073, 0.6773], ["Ta", 0.479, 0.0966, 0.7216], ["O", 0.8351, 0.7001, 0.631], ["O", 0.3958, 0.1084, 0.8637], ["O", 0.3382, 0.6599, 0.629], ["O", 0.251, 0.7248, 0.8617], ["Pr", 0.8293, 0.2428, 0.812], ["O", 0.5946, 0.8279, 0.7403], ["O", 0.6337, 0.8605, 0.6307], ["O", 0.6855, 0.0426, 0.7883], ["O", 0.1731, 0.5743, 0.9188], ["Ta", 0.605, 0.544, 0.6925], ["Ta", 0.9643, 0.7678, 0.6609], ["O", 0.1482, 0.8909, 0.8333], ["Ta", 0.6079, 0.9647, 0.6582], ["Ta", 0.0002, 0.9412, 0.832], ["O", 0.9887, 0.9558, 0.9593], ["Ta", 0.3316, 0.5175, 0.6494], ["O", 0.6831, 0.2297, 0.8618], ["O", 0.1135, 0.8206, 0.6349], ["O", 0.095, 0.0059, 0.7446], ["O", 0.3443, 0.2894, 0.9122], ["Ta", 0.1575, 0.5116, 0.7754], ["O", 0.6244, 0.4571, 0.9085], ["O", 0.8262, 0.1625, 0.6309], ["Ta", 0.5025, 0.3307, 0.9391], ["O", 0.0085, 0.5002, 0.6299], ["O", 0.3364, 0.5522, 0.7685], ["O", 0.1636, 0.3691, 0.9619], ["O", 0.1704, 0.3559, 0.6341], ["O", 0.2099, 0.55, 0.6788], ["O", 0.5653, 0.1143, 0.6811], ["O", 0.4015, 0.3773, 0.862], ["O", 0.8221, 0.0844, 0.8644], ["O", 0.2092, 0.2591, 0.735], ["Ta", 0.8673, 0.2601, 0.8805], ["O", 0.2402, 0.2322, 0.7905], ["O", 0.471, 0.4964, 0.6312], ["O", 0.4743, 0.2106, 0.7489], ["O", 0.9486, 0.6232, 0.8591], ["O", 0.1263, 0.1078, 0.8554], ["Ta", 0.5267, 0.5468, 0.8825], ["O", 0.7059, 0.8538, 0.9612], ["Ta", 0.5184, 0.2136, 0.6529], ["Ta", 0.7019, 0.0141, 0.9413], ["O", 0.6637, 0.1285, 0.7315], ["O", 0.375, 0.9153, 0.7318], ["O", 0.9819, 0.0306, 0.6336], ["O", 0.5598, 0.94, 0.867], ["O", 0.7832, 0.0147, 0.6785], ["Ta", 0.9425, 0.1409, 0.6586], ["O", 0.9781, 0.0329, 0.8017], ["O", 0.1907, 0.02, 0.9058], ["O", 0.4777, 0.1447, 0.9171], ["O", 0.5943, 0.5314, 0.7301], ["O", 0.1351, 0.6157, 0.8055], ["Ta", 0.7038, 0.8833, 0.8794], ["O", 0.8512, 0.8727, 0.8573], ["O", 0.9919, 0.2743, 0.9097], ["O", 0.5674, 0.8425, 0.914], ["O", 0.9395, 0.7269, 0.9146], ["Pr", 0.4407, 0.3906, 0.7671], ["Ta", 0.1598, 0.0914, 0.7082], ["Ta", 0.5388, 0.0832, 0.8821], ["O", 0.4765, 0.4509, 0.9622], ["Ta", 0.0891, 0.1525, 0.7668], ["O", 0.6062, 0.5312, 0.8008], ["Ta", 0.293, 0.9928, 0.933], ["Ta", 0.058, 0.411, 0.9386], ["O", 0.4454, 0.5625, 0.6847], ["Ta", 0.3702, 0.7144, 0.9228], ["Ta", 0.8492, 0.8152, 0.9373]]}, "structure_after_r2scan": {"lattice_angstrom": [[9.567, 5.524, 0.0], [-9.567, 5.524, 0.0], [0.0, 0.0, 47.311]], "sites_fractional": [["Ga", 0.9998, 0.5012, 0.5915], ["Ga", 0.1587, 0.8326, 0.5964], ["Ga", 0.9967, 0.004, 0.5947], ["Ga", 0.1655, 0.3365, 0.5939], ["Ga", 0.3331, 0.6703, 0.5906], ["Ga", 0.3335, 0.168, 0.5941], ["Ga", 0.4986, 0.5011, 0.5925], ["Ga", 0.6637, 0.8364, 0.5931], ["Ga", 0.4993, 0.0031, 0.5931], ["Ga", 0.6678, 0.3357, 0.5913], ["Ga", 0.8327, 0.6728, 0.5932], ["Ga", 0.8302, 0.1664, 0.5928], ["N", 0.1652, 0.6714, 0.5798], ["N", 0.3282, 0.9978, 0.5811], ["N", 0.1674, 0.1701, 0.5811], ["N", 0.3308, 0.5003, 0.5788], ["N", 0.4984, 0.8377, 0.5788], ["N", 0.4991, 0.3348, 0.5794], ["N", 0.6638, 0.6691, 0.5799], ["N", 0.8314, 0.0005, 0.5793], ["N", 0.6659, 0.168, 0.5787], ["N", 0.8338, 0.505, 0.5797], ["N", 0.9997, 0.8398, 0.58], ["N", 0.999, 0.3332, 0.5795], ["Ga", 0.1666, 0.6684, 0.5384], ["Ga", 0.332, 0.999, 0.5392], ["Ga", 0.1667, 0.167, 0.5391], ["Ga", 0.3327, 0.4993, 0.5379], ["Ga", 0.5004, 0.8346, 0.5379], ["Ga", 0.4994, 0.3333, 0.5382], ["Ga", 0.6664, 0.6673, 0.5385], ["Ga", 0.8334, 0.9999, 0.5384], ["Ga", 0.6667, 0.1663, 0.5379], ["Ga", 0.8334, 0.5011, 0.5382], ["Ga", 0.0007, 0.8349, 0.5389], ["Ga", 0.0001, 0.3328, 0.5382], ["N", 0.0, 0.5, 0.5246], ["N", 0.1667, 0.8333, 0.5246], ["N", 0.0, 0.0, 0.5246], ["N", 0.1667, 0.3333, 0.5246], ["N", 0.3333, 0.6667, 0.5246], ["N", 0.3333, 0.1667, 0.5246], ["N", 0.5, 0.5, 0.5246], ["N", 0.6667, 0.8333, 0.5246], ["N", 0.5, 0.0, 0.5246], ["N", 0.6667, 0.3333, 0.5246], ["N", 0.8333, 0.6667, 0.5246], ["N", 0.8333, 0.1667, 0.5246], ["Ga", 0.0, 0.5, 0.4833], ["Ga", 0.1667, 0.8333, 0.4833], ["Ga", 0.0, 0.0, 0.4833], ["Ga", 0.1667, 0.3333, 0.4833], ["Ga", 0.3333, 0.6667, 0.4833], ["Ga", 0.3333, 0.1667, 0.4833], ["Ga", 0.5, 0.5, 0.4833], ["Ga", 0.6667, 0.8333, 0.4833], ["Ga", 0.5, 0.0, 0.4833], ["Ga", 0.6667, 0.3333, 0.4833], ["Ga", 0.8333, 0.6667, 0.4833], ["Ga", 0.8333, 0.1667, 0.4833], ["N", 0.1667, 0.6667, 0.4697], ["N", 0.3333, 1.0, 0.4697], ["N", 0.1667, 0.1667, 0.4697], ["N", 0.3333, 0.5, 0.4697], ["N", 0.5, 0.8333, 0.4697], ["N", 0.5, 0.3333, 0.4697], ["N", 0.6667, 0.6667, 0.4697], ["N", 0.8333, 1.0, 0.4697], ["N", 0.6667, 0.1667, 0.4697], ["N", 0.8333, 0.5, 0.4697], ["N", 0.0, 0.8333, 0.4697], ["N", 1.0, 0.3333, 0.4697], ["Ga", 0.1667, 0.6667, 0.4284], ["Ga", 0.3333, 1.0, 0.4284], ["Ga", 0.1667, 0.1667, 0.4284], ["Ga", 0.3333, 0.5, 0.4284], ["Ga", 0.5, 0.8333, 0.4284], ["Ga", 0.5, 0.3333, 0.4284], ["Ga", 0.6667, 0.6667, 0.4284], ["Ga", 0.8333, 1.0, 0.4284], ["Ga", 0.6667, 0.1667, 0.4284], ["Ga", 0.8333, 0.5, 0.4284], ["Ga", 0.0, 0.8333, 0.4284], ["Ga", 1.0, 0.3333, 0.4284], ["N", 0.0, 0.5, 0.4148], ["N", 0.1667, 0.8333, 0.4148], ["N", 0.0, 0.0, 0.4148], ["N", 0.1667, 0.3333, 0.4148], ["N", 0.3333, 0.6667, 0.4148], ["N", 0.3333, 0.1667, 0.4148], ["N", 0.5, 0.5, 0.4148], ["N", 0.6667, 0.8333, 0.4148], ["N", 0.5, 0.0, 0.4148], ["N", 0.6667, 0.3333, 0.4148], ["N", 0.8333, 0.6667, 0.4148], ["N", 0.8333, 0.1667, 0.4148], ["Ga", 0.0, 0.5, 0.3735], ["Ga", 0.1667, 0.8333, 0.3735], ["Ga", 0.0, 0.0, 0.3735], ["Ga", 0.1667, 0.3333, 0.3735], ["Ga", 0.3333, 0.6667, 0.3735], ["Ga", 0.3333, 0.1667, 0.3735], ["Ga", 0.5, 0.5, 0.3735], ["Ga", 0.6667, 0.8333, 0.3735], ["Ga", 0.5, 0.0, 0.3735], ["Ga", 0.6667, 0.3333, 0.3735], ["Ga", 0.8333, 0.6667, 0.3735], ["Ga", 0.8333, 0.1667, 0.3735], ["N", 0.1667, 0.6667, 0.3599], ["N", 0.3333, 1.0, 0.3599], ["N", 0.1667, 0.1667, 0.3599], ["N", 0.3333, 0.5, 0.3599], ["N", 0.5, 0.8333, 0.3599], ["N", 0.5, 0.3333, 0.3599], ["N", 0.6667, 0.6667, 0.3599], ["N", 0.8333, 1.0, 0.3599], ["N", 0.6667, 0.1667, 0.3599], ["N", 0.8333, 0.5, 0.3599], ["N", 0.0, 0.8333, 0.3599], ["N", 1.0, 0.3333, 0.3599], ["H", 0.3333, 1.0, 0.3384], ["H", 0.1667, 0.1667, 0.3384], ["H", 0.3333, 0.5, 0.3384], ["H", 0.5, 0.8333, 0.3384], ["H", 0.6667, 0.6667, 0.3384], ["H", 0.6667, 0.1667, 0.3384], ["H", 0.8333, 0.5, 0.3384], ["H", 0.0, 0.8333, 0.3384], ["H", 1.0, 0.3333, 0.3384], ["Ga", 0.9967, 0.4961, 0.0015], ["Ga", 0.1698, 0.8324, 0.9993], ["Ga", 0.0002, 0.9935, 0.9977], ["Ga", 0.1683, 0.3345, 0.0006], ["Ga", 0.3384, 0.6675, 0.9968], ["Ga", 0.3372, 0.1636, 0.0004], ["Ga", 0.4996, 0.4953, 0.0003], ["Ga", 0.6704, 0.83, 0.0005], ["Ga", 0.5067, 0.9993, 0.0002], ["Ga", 0.6684, 0.3323, 0.9997], ["Ga", 0.8306, 0.6629, 0.0009], ["Ga", 0.8381, 0.1666, 0.0007], ["N", 0.1699, 0.6647, 0.0118], ["N", 0.3383, 0.9976, 0.0135], ["N", 0.1671, 0.1633, 0.0115], ["N", 0.3355, 0.5019, 0.0128], ["N", 0.5027, 0.8305, 0.013], ["N", 0.5002, 0.33, 0.0144], ["N", 0.6638, 0.6627, 0.0141], ["N", 0.8379, 0.9982, 0.0134], ["N", 0.671, 0.1671, 0.0135], ["N", 0.8317, 0.4989, 0.0142], ["N", 0.0019, 0.8299, 0.0131], ["N", 0.0014, 0.3313, 0.0148], ["Ga", 0.1679, 0.6668, 0.054], ["Ga", 0.3343, 0.9998, 0.0547], ["Ga", 0.1662, 0.1658, 0.054], ["Ga", 0.334, 0.5012, 0.0543], ["Ga", 0.5, 0.8324, 0.0544], ["Ga", 0.5002, 0.3331, 0.055], ["Ga", 0.6659, 0.6661, 0.0551], ["Ga", 0.8344, 0.9999, 0.0546], ["Ga", 0.6672, 0.1671, 0.0547], ["Ga", 0.8326, 0.4998, 0.0551], ["Ga", 0.0004, 0.8331, 0.0544], ["Ga", 0.9999, 0.3328, 0.0554], ["N", 0.0, 0.5, 0.0684], ["N", 0.1667, 0.8333, 0.0684], ["N", 0.0, 0.0, 0.0684], ["N", 0.1667, 0.3333, 0.0684], ["N", 0.3333, 0.6667, 0.0684], ["N", 0.3333, 0.1667, 0.0684], ["N", 0.5, 0.5, 0.0684], ["N", 0.6667, 0.8333, 0.0684], ["N", 0.5, 0.0, 0.0684], ["N", 0.6667, 0.3333, 0.0684], ["N", 0.8333, 0.6667, 0.0684], ["N", 0.8333, 0.1667, 0.0684], ["Ga", 0.0, 0.5, 0.1098], ["Ga", 0.1667, 0.8333, 0.1098], ["Ga", 0.0, 0.0, 0.1098], ["Ga", 0.1667, 0.3333, 0.1098], ["Ga", 0.3333, 0.6667, 0.1098], ["Ga", 0.3333, 0.1667, 0.1098], ["Ga", 0.5, 0.5, 0.1098], ["Ga", 0.6667, 0.8333, 0.1098], ["Ga", 0.5, 0.0, 0.1098], ["Ga", 0.6667, 0.3333, 0.1098], ["Ga", 0.8333, 0.6667, 0.1098], ["Ga", 0.8333, 0.1667, 0.1098], ["N", 0.1667, 0.6667, 0.1233], ["N", 0.3333, 1.0, 0.1233], ["N", 0.1667, 0.1667, 0.1233], ["N", 0.3333, 0.5, 0.1233], ["N", 0.5, 0.8333, 0.1233], ["N", 0.5, 0.3333, 0.1233], ["N", 0.6667, 0.6667, 0.1233], ["N", 0.8333, 1.0, 0.1233], ["N", 0.6667, 0.1667, 0.1233], ["N", 0.8333, 0.5, 0.1233], ["N", 0.0, 0.8333, 0.1233], ["N", 1.0, 0.3333, 0.1233], ["Ga", 0.1667, 0.6667, 0.1647], ["Ga", 0.3333, 1.0, 0.1647], ["Ga", 0.1667, 0.1667, 0.1647], ["Ga", 0.3333, 0.5, 0.1647], ["Ga", 0.5, 0.8333, 0.1647], ["Ga", 0.5, 0.3333, 0.1647], ["Ga", 0.6667, 0.6667, 0.1647], ["Ga", 0.8333, 1.0, 0.1647], ["Ga", 0.6667, 0.1667, 0.1647], ["Ga", 0.8333, 0.5, 0.1647], ["Ga", 0.0, 0.8333, 0.1647], ["Ga", 1.0, 0.3333, 0.1647], ["N", 0.0, 0.5, 0.1782], ["N", 0.1667, 0.8333, 0.1782], ["N", 0.0, 0.0, 0.1782], ["N", 0.1667, 0.3333, 0.1782], ["N", 0.3333, 0.6667, 0.1782], ["N", 0.3333, 0.1667, 0.1782], ["N", 0.5, 0.5, 0.1782], ["N", 0.6667, 0.8333, 0.1782], ["N", 0.5, 0.0, 0.1782], ["N", 0.6667, 0.3333, 0.1782], ["N", 0.8333, 0.6667, 0.1782], ["N", 0.8333, 0.1667, 0.1782], ["Ga", 0.0, 0.5, 0.2196], ["Ga", 0.1667, 0.8333, 0.2196], ["Ga", 0.0, 0.0, 0.2196], ["Ga", 0.1667, 0.3333, 0.2196], ["Ga", 0.3333, 0.6667, 0.2196], ["Ga", 0.3333, 0.1667, 0.2196], ["Ga", 0.5, 0.5, 0.2196], ["Ga", 0.6667, 0.8333, 0.2196], ["Ga", 0.5, 0.0, 0.2196], ["Ga", 0.6667, 0.3333, 0.2196], ["Ga", 0.8333, 0.6667, 0.2196], ["Ga", 0.8333, 0.1667, 0.2196], ["N", 0.1667, 0.6667, 0.2331], ["N", 0.3333, 1.0, 0.2331], ["N", 0.1667, 0.1667, 0.2331], ["N", 0.3333, 0.5, 0.2331], ["N", 0.5, 0.8333, 0.2331], ["N", 0.5, 0.3333, 0.2331], ["N", 0.6667, 0.6667, 0.2331], ["N", 0.8333, 1.0, 0.2331], ["N", 0.6667, 0.1667, 0.2331], ["N", 0.8333, 0.5, 0.2331], ["N", 0.0, 0.8333, 0.2331], ["N", 1.0, 0.3333, 0.2331], ["H", 0.3333, 1.0, 0.2547], ["H", 0.1667, 0.1667, 0.2547], ["H", 0.3333, 0.5, 0.2547], ["H", 0.5, 0.8333, 0.2547], ["H", 0.6667, 0.6667, 0.2547], ["H", 0.6667, 0.1667, 0.2547], ["H", 0.8333, 0.5, 0.2547], ["H", 0.0, 0.8333, 0.2547], ["H", 1.0, 0.3333, 0.2547], ["O", 0.8755, 0.4102, 0.9063], ["Ta", 0.7908, 0.5412, 0.8229], ["O", 0.6623, 0.3201, 0.6301], ["O", 0.7014, 0.7096, 0.9033], ["O", 0.715, 0.5324, 0.8609], ["O", 0.1646, 0.5771, 0.7488], ["O", 0.9556, 0.4586, 0.9641], ["O", 0.5165, 0.029, 0.6325], ["O", 0.8422, 0.1548, 0.9612], ["O", 0.9198, 0.7294, 0.8157], ["O", 0.5823, 0.7, 0.8588], ["Ta", 0.1483, 0.6848, 0.8475], ["O", 0.8236, 0.9588, 0.9141], ["Ta", 0.7149, 0.9998, 0.7546], ["O", 0.1961, 0.8629, 0.9609], ["O", 0.1083, 0.1812, 0.6839], ["Ta", 0.3027, 0.1843, 0.8778], ["O", 0.3665, 0.693, 0.9573], ["O", 0.0735, 0.3127, 0.7844], ["O", 0.7787, 0.6842, 0.684], ["O", 0.3557, 0.1546, 0.961], ["O", 0.9744, 0.6123, 0.681], ["Ta", 0.8331, 0.5459, 0.8947], ["O", 0.848, 0.4188, 0.8108], ["O", 0.0495, 0.9169, 0.686], ["O", 0.409, 0.5691, 0.9034], ["O", 0.361, 0.169, 0.633], ["Ta", 0.0334, 0.4897, 0.6677], ["O", 0.5678, 0.3585, 0.6794], ["O", 0.7022, 0.1173, 0.9096], ["Pr", 0.3866, 0.6912, 0.7232], ["O", 0.5436, 0.9949, 0.9616], ["O", 0.4933, 0.8276, 0.6814], ["O", 0.9947, 0.3568, 0.8538], ["O", 0.7959, 0.6651, 0.963], ["O", 0.9083, 0.0772, 0.7544], ["O", 0.3424, 0.1055, 0.6965], ["O", 0.3589, 0.8825, 0.9126], ["O", 0.6423, 0.3256, 0.9616], ["O", 0.9437, 0.3058, 0.6779], ["Ta", 0.4875, 0.0817, 0.7211], ["O", 0.8349, 0.6961, 0.6312], ["O", 0.407, 0.1068, 0.8627], ["O", 0.3433, 0.6597, 0.6294], ["O", 0.2681, 0.6952, 0.8742], ["Pr", 0.8691, 0.2183, 0.8141], ["O", 0.6035, 0.8162, 0.7444], ["O", 0.6404, 0.858, 0.6307], ["O", 0.6851, 0.0353, 0.791], ["O", 0.1629, 0.5556, 0.9211], ["Ta", 0.607, 0.5348, 0.6928], ["Ta", 0.9641, 0.7598, 0.6612], ["O", 0.1583, 0.8577, 0.8424], ["Ta", 0.6175, 0.9615, 0.6588], ["Ta", 0.0145, 0.9187, 0.8348], ["O", 0.9843, 0.9502, 0.9589], ["Ta", 0.3362, 0.5177, 0.6501], ["O", 0.6981, 0.2334, 0.8637], ["O", 0.1134, 0.8126, 0.635], ["O", 0.102, 0.9914, 0.7437], ["O", 0.3509, 0.2919, 0.9125], ["Ta", 0.1926, 0.5098, 0.7812], ["O", 0.6348, 0.4563, 0.9093], ["O", 0.8316, 0.161, 0.6315], ["Ta", 0.5041, 0.3325, 0.9398], ["O", 0.0134, 0.4991, 0.63], ["O", 0.3646, 0.538, 0.7719], ["O", 0.1546, 0.3611, 0.9627], ["O", 0.1734, 0.3563, 0.6346], ["O", 0.2167, 0.553, 0.6796], ["O", 0.576, 0.1096, 0.6813], ["O", 0.4181, 0.373, 0.8621], ["O", 0.8289, 0.0774, 0.8623], ["O", 0.2162, 0.2454, 0.7355], ["Ta", 0.879, 0.2491, 0.8817], ["O", 0.2602, 0.2081, 0.7904], ["O", 0.4732, 0.4953, 0.6314], ["O", 0.4808, 0.1981, 0.7474], ["O", 0.9631, 0.5914, 0.8621], ["O", 0.1413, 0.0965, 0.8555], ["Ta", 0.5387, 0.5461, 0.8823], ["O", 0.702, 0.8471, 0.9611], ["Ta", 0.519, 0.2046, 0.6533], ["Ta", 0.6931, 0.0022, 0.9413], ["O", 0.6701, 0.1111, 0.7322], ["O", 0.3811, 0.9005, 0.7314], ["O", 0.9893, 0.0326, 0.6331], ["O", 0.5666, 0.9389, 0.8662], ["O", 0.7943, 0.0127, 0.6786], ["Ta", 0.9524, 0.1421, 0.6589], ["O", 0.9998, 0.0123, 0.8038], ["O", 0.1998, 0.0203, 0.9064], ["O", 0.4852, 0.1504, 0.9163], ["O", 0.5918, 0.5193, 0.7304], ["O", 0.1856, 0.6151, 0.8135], ["Ta", 0.7056, 0.878, 0.8792], ["O", 0.8646, 0.8683, 0.8586], ["O", 0.9984, 0.2546, 0.9105], ["O", 0.5645, 0.8378, 0.9131], ["O", 0.9317, 0.7116, 0.9144], ["Pr", 0.4625, 0.3789, 0.7692], ["Ta", 0.1694, 0.0838, 0.7077], ["Ta", 0.548, 0.0837, 0.8819], ["O", 0.4806, 0.456, 0.9621], ["Ta", 0.106, 0.1358, 0.7677], ["O", 0.6383, 0.4942, 0.8018], ["Ta", 0.3033, 0.9948, 0.9335], ["Ta", 0.0406, 0.3922, 0.9395], ["O", 0.4483, 0.556, 0.6855], ["Ta", 0.3584, 0.7035, 0.9182], ["Ta", 0.8452, 0.8074, 0.9372]]}, "definitions": "The barrier for holes is the channel's valence edge less the insulator's, and that for electrons is the insulator's conduction edge less the channel's. By our own rule, the glass's valence edge passes over one filled level for every 20 anions, which in oxides usually puts it 0.2 to 0.7 eV under the highest, and with nitrogen can put it further. Its conduction edge passes over up to as many empty levels that are spread over fewer than ten atoms.", "run_times": ["r²SCAN and HSE06 on the channel's crystal in our DFT code (4 atoms): 11 s on 16 vCPUs (Intel Xeon).", "melt, quench and vibrations of the glass with PET-MAD, 6 runs (102 atoms): 1,433 to 1,548 s each on 4 vCPUs (AMD EPYC).", "r²SCAN relaxation of the glass in our DFT code, 6 runs (102 atoms): 159 to 474 s each on 16 vCPUs (AMD EPYC, Intel Xeon).", "levels of the glass in our DFT code, once with HSE06 and twice with dielectric-dependent PBE0, 6 runs (102 atoms): 271 to 498 s each on 16 vCPUs (AMD EPYC).", "melt and quench of the insulator on the channel with PET-MAD, 10 runs (279 atoms): 609 to 1,985 s each on 16 vCPUs (AMD EPYC, Intel Xeon).", "r²SCAN relaxation of the stack in our DFT code, 10 runs (369 atoms): 540 to 1,091 s each on 16 vCPUs (AMD EPYC, Intel Xeon)."]}